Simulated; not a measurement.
{"formula": "Y2Au", "space_group": "Pnma", "property": "relaxed structure and formation energy", "method": {"name": "r²SCAN", "program": "our DFT code", "known_error": "On alloys and other crystals with few anions or none in our tests, it missed measured formation enthalpies by 0.05 eV per atom and volumes by 1.5% on average."}, "notes": ["A learned potential took the relaxation's first steps, and DFT finished it. No distortion of lower symmetry was looked for, except any that an order of spins or orbitals brings, so the crystal may be unstable against one.", "The values with spin–orbit coupling rest on a further run, with no atom moved. All the others leave it out. In our tests on six compounds, our DFT code and VASP differed by 0.01 eV per atom on average in the coupling's effect on the formation energy.", "The hull is built from a list of measured and predicted phases of these elements, in the same method. Most of those were relaxed by a learned potential and then loosely by DFT, which in a few left the potential's cell as it was.", "In our tests the cohesive energies of 22 transition metals missed by 0.4 eV per atom on average, and a compound carries its elements' errors in proportion.", "The states at the Fermi level are averaged over about 0.1 eV.", "A label such as Y1 counts that element's sites, in the structure's order.", "The formation energy is relative to hcp Y (ferromagnetic in r²SCAN, unlike the real metal; the moments lower it by about 40 meV per atom) and fcc Au.", "Our list of phases has no other structure of this formula, so none was compared."], "structure": {"cell": {"a": 7.144, "b": 4.977, "c": 8.919}, "sites": [["Y", "4c", 0.0122, 0.25, 0.1735], ["Y", "4c", 0.146, 0.25, 0.5837], ["Au", "4c", 0.2429, 0.25, 0.9034]], "relaxed_in": "r²SCAN", "before_relaxation": {"source": "a measured one from the Crystallography Open Database", "space_group": "Pnma", "cell": {"a": 7.115, "b": 4.933, "c": 8.908}, "sites": [["Y", "4c", 0.016, 0.25, 0.1759], ["Y", "4c", 0.1474, 0.25, 0.5807], ["Au", "4c", 0.243, 0.25, 0.8999]]}}, "values": {"formation_energy_eV_per_atom": -0.709, "energy_above_hull_meV_per_atom": 0, "cohesive_energy_eV_per_atom": 4.6, "band_gap_eV": 0.0, "states_at_fermi_level_per_eV_per_atom": 0.84, "unenhanced_sommerfeld_coefficient_mJ_per_K2_per_mol_of_atoms": 1.98, "density_g_per_cm3": 7.85, "volume_Å3_per_atom": 26.43, "magnetic_order": "none", "formation_energy_with_spin_orbit_eV_per_atom": -0.747, "band_gap_with_spin_orbit_eV": 0.0, "states_at_fermi_level_with_spin_orbit_per_eV_per_atom": 0.75, "dimensions_of_bonding": 3, "is_polar": false, "nearest_neighbours_Å": {"Y–Au": 2.88}, "neighbours": {"Y1": "5 Au (1 at 2.92, 2 at 3.16 and 2 at 3.67 Å) and 8 Y at 3.48 to 3.82 Å", "Y2": "4 Au (1 at 2.88, 1 at 2.93 and 2 at 3.07 Å) and 8 Y at 3.48 to 3.78 Å", "Au": "9 Y (7 at 2.88 to 3.16 and 2 at 3.67 Å)"}, "lowest_mixture_of_other_formulas": [{"formula": "Y5Au2", "space_group": "C2/c", "share_of_atoms": 0.778, "formation_energy_eV_per_atom": -0.578, "structure_is_from": "Alexandria"}, {"formula": "YAu", "space_group": "Cmcm", "share_of_atoms": 0.222, "formation_energy_eV_per_atom": -0.957, "structure_is_from": "the Materials Project"}], "energy_above_that_mixture_meV_per_atom": -47}, "measured": ["Measured at an unlisted temperature: a = 7.115 Å, b = 4.933 Å and c = 8.908 Å (Chai and Corbett, Acta Crystallographica C, 2011; COD 2018284). The relaxed volume is 1.4% larger. In the measured cell, the relaxed fractional coordinates put every atom within 0.04 Å of its measured place.", "Measured: volume 26.05 Å³/atom (293 K, diffraction)."], "notes_on_the_results": {"notes": ["The relaxed crystal is itself among the listed phases, one from the Materials Project, and the Materials Project or the COD lists a sample in its space group.", "No lower state came from starting with parallel or opposed spins."]}, "run_times": {"relaxation_and_ground_state": ["Our DFT code, r²SCAN single point, 15 runs (12 atoms): from 13 s (108 k-points, light settings) to 2.6 min (108 k-points, spin-polarised, light settings) on 4 vCPUs (AMD EPYC), summing to 24 min.", "Our DFT code, r²SCAN single point, 5 runs (12 atoms): from 8 s (280 k-points) to 27 s (108 k-points, spin-polarised, light settings) on 16 vCPUs (AMD EPYC), summing to 1.8 min.", "Our DFT code, r²SCAN relaxation (12 atoms, 120 k-points, 5 steps): 21 s on 16 vCPUs (AMD EPYC).", "Our DFT code, r²SCAN single point with band energies (12 atoms, 144 k-points, bands at 156 k-points): 13 s on 16 vCPUs (AMD EPYC).", "Our DFT code, r²SCAN single point with density of states (12 atoms, 72 k-points, 576-point k-mesh for the density of states): 16 s on 16 vCPUs (Intel Xeon).", "Our DFT code, r²SCAN+SOC single point with density of states (12 atoms, 72 k-points, 576-point k-mesh for the density of states): 2.0 min on 16 vCPUs (AMD EPYC).", "Together these used 2.8 vCPU-hours."]}}